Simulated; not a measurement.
{"formula": "Sr2Fe(CO3)F5", "space_group": "P2_1/c", "property": "orbital make-up of the electronic states", "method": {"name": "r²SCAN+U (U = 2.5 eV on Fe), with Löwdin's projections of the states", "program": "our DFT code", "known_error": "In our tests on eleven compounds of Cr to Ni, VASP's U, which acts on other orbitals than our DFT code's, gave the d states 1 to 9 points more of the valence edge, in one made the lowest empty state another band's, and moved the d states' centre up by up to 0.4 eV and the anion's p down by up to 0.6 in the five where those were compared, while another choice of orbitals often changes a share by 10 to 60% of itself."}, "notes": ["Our DFT code projects the states on free atoms' orbitals, made orthogonal by Löwdin's method, and our own script averages over energy, so counts and shares are approximate.", "A shell's centre is the mean energy of the middle 80% of its filled states, over all its element's atoms, and its marks are the means around their 10% and 90% points. Its count includes its share of the bonds, so a formally empty shell has one too.", "What a shell has below the lowest energy that is counted, as in the 2s bands of N, O and F, is left out, so its count can be short.", "Energies are from the valence-band top, and states are counted down to −12 eV. A shell may have gaps between its marks, so its centre is a mean and needn't be a level. Weight in a distant band can pull a mark far out, and the centre too.", "The U lowers the filled states of the shell that it acts on and raises the empty ones, so these figures depend on its size.", "The shares of the highest filled and the lowest empty state are means over any states that are degenerate with them. Those within 0.3 eV can differ, since a flatter band nearby can outweigh that state.", "The rest of the states lies in shells that aren't named, such as most elements' outer s, or in no orbital, as between the atoms. Most metals' empty p shells aren't projected on, so their neighbours' counts and shares take in part of that weight.", "The empty d shell of Sr is projected on for the shares, and not for the counts.", "The d shell of Sr is wide enough to take in part of the neighbours' states, so its weight in the filled states can be too high.", "The remaining notes are on the crystal's structure and ground state.", "In our tests on five chlorides and bromides, the gap in r²SCAN with a U was up to 1.5 eV too narrow. We have tested no fluoride, whose gap may be several eV too narrow.", "r²SCAN+U can choose the wrong magnetic order, or give one to a crystal that really has none."], "values": {"filled_shells": {"Fe 3d": {"electrons_per_atom": 5.5, "centre_eV": -6.02, "lower_mark_eV": -7.4, "upper_mark_eV": -2.2}, "C 2p": {"electrons_per_atom": 1.4, "centre_eV": -5.7, "lower_mark_eV": -6.5, "upper_mark_eV": -5.1}, "O 2p": {"electrons_per_atom": 4.8, "centre_eV": -2.91, "lower_mark_eV": -6.9, "upper_mark_eV": -0.5}, "F 2p": {"electrons_per_atom": 5.7, "centre_eV": -3.34, "lower_mark_eV": -4.9, "upper_mark_eV": -2.3}}, "shares_within_0.3_eV_of_the_valence_band_top_percent": {"O 2p": 89, "F 2p": 4, "Fe 3d": 4, "Sr 4d": 2, "the rest": 1}, "shares_within_0.3_eV_of_the_conduction_band_bottom_percent": {"Fe 3d": 91, "F 2p": 6, "O 2p": 2, "the rest": 1}, "shares_of_the_highest_filled_state_percent": {"O 2p": 89, "F 2p": 5, "Fe 3d": 4, "Sr 4d": 1, "the rest": 1}, "shares_of_the_lowest_empty_state_percent": {"Fe 3d": 92, "F 2p": 5, "O 2p": 2, "the rest": 1}}, "structure": {"cell": {"a": 5.539, "b": 8.799, "c": 13.728, "beta": 105.53}, "sites": [["Sr", "4e", 0.1913, 0.1095, 0.4028], ["Sr", "4e", 0.1923, 0.6386, 0.4147], ["Fe", "4e", 0.3143, 0.629, 0.6735], ["C", "4e", 0.3129, 0.1247, 0.6351], ["O", "4e", 0.083, 0.1213, 0.5817], ["O", "4e", 0.3555, 0.1303, 0.7323], ["O", "4e", 0.4906, 0.1225, 0.5918], ["F", "4e", 0.0245, 0.1294, 0.9313], ["F", "4e", 0.1738, 0.7122, 0.2369], ["F", "4e", 0.1743, 0.0386, 0.2284], ["F", "4e", 0.3924, 0.7174, 0.0831], ["F", "4e", 0.4152, 0.0132, 0.0837]], "relaxed_in": "r²SCAN+U (U = 2.5 eV on Fe)", "starting_structure": "a calculated one from the Materials Project"}, "ground_state": {"method": "r²SCAN+U", "program": "our DFT code", "energy_above_hull_meV_per_atom": 0, "magnetic_order": "antiferromagnetic"}, "run_times": {"this_property": ["Our DFT code, r²SCAN+U single point with density of states, 2 runs (48 atoms, 45 k-points, 350-point k-mesh for the density of states, spin-polarised): 12 to 13 min each on 16 vCPUs (AMD EPYC).", "Of these, the runs added for the analysis of the shells (methods run: r²SCAN+U) used 3.4 vCPU-hours.", "Of these, the runs added for the analysis of the band edges (methods run: r²SCAN+U) used 3.1 vCPU-hours.", "A calculation may also rest on runs that weren't added for it."]}}